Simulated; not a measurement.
{"formula": "CaSiO3", "space_group": "C2/c", "property": "point defect", "of": {"defect": "P on Si's site", "site": ["Si", "8f", 0.2066, 0.4615, 0.1249]}, "method": {"name": "r²SCAN supercell at one k-point, searched from several starting structures in PBEsol, corrected for its size, and set against HSE06's band edges", "program": "VASP 6.6.1, with our DFT code for the band edges and the permittivity, and pydefect 0.10.1 for the correction", "known_error": "Twenty donors' levels were 0.15 eV from measured ones on average, but the seven deeper than 0.1 eV were 0.4 off and the worst 1.4; formation energies were 0.5 eV off for Schottky and Frenkel pairs, nearly all in halides, and a like calculation of neutral oxygen vacancies was 0.8 eV off."}, "notes": ["The remaining notes are on the crystal's structure and ground state.", "A real form can lie above another if it is made at high pressure or temperature. DFT can also misrank two forms, as r²SCAN puts rutile above anatase, and hcp Co above bcc.", "The gap in r²SCAN is typically 20 to 30% too narrow, by our tests."], "caution": "Some of these results are doubtful; see the notes after them.", "structure": {"cell": {"a": 6.826, "b": 11.846, "c": 19.59, "beta": 90.65}, "sites": [["Ca", "4a", 0, 0, 0], ["Ca", "4e", 0, 0.0045, 0.25], ["Ca", "4e", 0, 0.3288, 0.25], ["Ca", "4e", 0, 0.6578, 0.25], ["Ca", "8f", 0.0111, 0.3355, 0.5004], ["Si", "8f", 0.0933, 0.1703, 0.6279], ["Si", "8f", 0.2016, 0.2027, 0.1222], ["Si", "8f", 0.2066, 0.4615, 0.1249], ["O", "8f", 0.0517, 0.0574, 0.8739], ["O", "8f", 0.0561, 0.2815, 0.8748], ["O", "8f", 0.1096, 0.3327, 0.1237], ["O", "8f", 0.1452, 0.1491, 0.1936], ["O", "8f", 0.1523, 0.1546, 0.0479], ["O", "8f", 0.1547, 0.4876, 0.6974], ["O", "8f", 0.1581, 0.4849, 0.5524], ["O", "8f", 0.1911, 0.1721, 0.7022], ["O", "8f", 0.2009, 0.1703, 0.5565]], "relaxed_in": "r²SCAN", "starting_structure": "a measured one from the Crystallography Open Database"}, "values": {"host_band_gap_eV": 6.54, "stable_charges": [1, -1], "transition_levels": [{"charges": "+1/-1", "above_valence_band_eV": 4.77, "below_conduction_band_eV": 1.77}], "formation_energy_with_fermi_level_at_valence_band_top_eV": {"+1": -3.16, "-1": 6.38}, "formation_energy_with_fermi_level_in_mid_gap_eV": 0.11, "growth_for_these_energies": {"favours_the_defect": "most", "chemical_potentials_from_elements_at_0_K_eV": {"P": 0.0, "Si": -1.41}, "in_equilibrium_with": ["elemental P", "solid SiO₂ from the Materials Project", "solid Ca₅SiO₄(PO₄)₂ from the Materials Project"]}}, "ground_state": {"method": "r²SCAN", "program": "our DFT code", "energy_above_hull_meV_per_atom": 17, "magnetic_order": "none"}, "notes_on_the_results": {"notes": ["Charges from +1 to −1 were calculated, in a supercell of 180 atoms whose images lie 11.8 Å apart. There, at one mean-value k-point, away from Γ, VASP relaxed 14 defect structures with PBEsol, and then, with r²SCAN, the best at each charge that the defect held. A relaxation stops, often at its first step in the second functional, once it is predicted to gain under 4 meV more in the first or 8 meV in the second, and that gain is counted. One that runs out of steps may have up to 50 meV left. The size correction (after Kumagai and Oba) uses a static permittivity of 7.6 to 10.1 by axis. Of three sites it is on the one that is lowest at a charge of +1, by 0.06 and 0.06 eV in PBEsol. Its other charges were started only there, and on another site its levels may differ.", "Aligned by the mean electrostatic potential, HSE06's valence-band top lies 0.79 eV below r²SCAN's, and its conduction-band bottom 0.30 eV above r²SCAN's, whose gap is 5.45 eV with the supercell's settings. Unless it is said below, a deep level stays put while those edges move, so its depth changes by that edge's shift.", "The level (+1/−1) takes more than one electron at once (negative U), and there the charge 0 lies 0.36 eV higher with its electron self-trapped (and its self-interaction taken out).", "At a charge of +1, it has 4 O at 1.49 to 1.58 Å, where Si had 4 O at 1.59 to 1.66 Å. At a charge of −1, it has 3 O at 1.57 to 1.71 Å, where Si had 4 O at 1.59 to 1.66 Å (of which 1 O is now 3.22 Å away), and lies 1.1 Å off the site.", "The following capture's numbers are only for information, and aren't settled, since one of its two states is never stable. At a charge of 0 the defect can capture a hole from the valence-band top, which frees 5.13 eV. The atoms then move, by 2.8 amu^½ Å in mass-weighted distance, and give 3.13 eV to phonons, so the emission peaks at 2.00 eV. Of that relaxation, 0.34 eV is the correction for the cell's size, mostly for the ions' polarisation beyond it. The motion and its forces are only those within the cell. By the forces that set off that motion, the phonons' mean energy is 73 meV, and so the Huang–Rhys factor is 43. That makes the band 1.12 eV wide at half its height in the cold, and 1.19 eV at 300 K. The two states' parabolas cross 0.32 eV up, which is the classical barrier to capture without light. Any error in HSE06's gap passes into these energies. This capture is at the level (+1/0), 5.13 eV above the valence-band top and 1.41 eV below the conduction-band bottom. That isn't among the levels above, since the state at a charge of 0 misses being stable by 0.36 eV where it comes nearest. In that state the electron traps itself. 31% of its orbital is on one P, with 58% in all on three O nearby. The P's 4 bonds to O, of 1.49 to 1.58 Å, lengthen by between 0.08 and 0.16 Å. The P moves 0.32 Å relative to those neighbours.", "At a charge of +1 at least one starting structure didn't settle, or rearranged the whole cell, and is left out.", "With the Fermi level at the valence-band top, the formation energy is 1.97 eV at a charge of 0. By these runs that charge is never stable.", "O₂ is taken as no richer than at 1000 K and 1 bar, and all else is at 0 K. With the Fermi level less than 3.16 eV above the valence-band top, or less than 0.16 eV below the conduction-band bottom, its energy is below zero, so it would form until it had pushed the Fermi level back.", "Only the nearest neighbours are listed, so longer bonds may be left out. HSE06 often makes so wide a gap too narrow, by a few tenths of an eV or, in the widest, by over 2 eV, so levels may lie further from one edge or both than is given, and one just inside the true gap may be missed. The edges' error also passes into the formation energies of charged states, and of those with a shallow or localised carrier.", "The remaining notes are on the crystal's structure and ground state.", "The crystal lies 17 meV per atom above another structure of this formula, a measured one (COD 9005777) in space group P-1."]}, "run_times": {"this_property": ["Our DFT code, r²SCAN single point (60 atoms, 12 k-points): 9 s on 16 vCPUs (AMD EPYC).", "Our DFT code, HSE06 single point (60 atoms, 9 k-points): 1.7 min on 32 vCPUs (AMD EPYC).", "Our DFT code, r²SCAN single point with band energies (60 atoms, 30 k-points, bands at 4 k-points): 29 s on 16 vCPUs (AMD EPYC).", "Our DFT code, r²SCAN DFPT Γ-point phonons, permittivity and Born charges with their ground state (60 atoms, 12 k-points, further k-points of its own for the field's response): 4.5 min on 16 vCPUs (AMD EPYC).", "pydefect, finite-size charge corrections, 20 runs: 3 to 5 s each on 4 vCPUs (AMD EPYC), summing to 74 s.", "Its runs, timed or not, include those on the perfect crystal, and any on an element, but not those behind its hull of competing phases."]}}